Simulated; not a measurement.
{"formula": "MnGa4", "space_group": "Im-3m", "property": "relaxed structure and ground state", "method": {"name": "MS2", "program": "VASP 6.6.1", "in_general": "The crystal is relaxed with density functional theory in VASP, a plane-wave PAW code, using MS2, a meta-GGA functional, with spin. DFT starts from a learned potential's guess (PET-MAD or PET-OMat) where that lies near the starting structure, and from the starting structure too where the guess goes far. A few collinear magnetic orders are tried wherever a moment survives, and the relaxation keeps the starting symmetry unless such an order lowers it. All this is at 0 K, for perfectly ordered crystals, without zero-point energy, spin–orbit coupling, a Hubbard U or long-range dispersion forces. VASP gives the energies, forces and stresses, and our own optimiser moves the atoms and the cell, with the stress corrected for the finite cutoff. In our tests, runs on one structure settled in states up to 0.17 eV per atom apart, and volumes were up to 8% too small.", "caveats": ["In our tests on magnetic metals, MS2's runs in VASP on one structure settled in states up to 0.17 eV per atom apart."]}, "values": {"volume_Å3_per_atom": 16.96, "density_g_per_cm3": 6.54, "formation_energy_eV_per_atom": -0.176, "band_gap_eV": 0.0, "magnetic_order": "antiferromagnetic", "net_spin_moment_μB_per_formula_unit": 0.0, "largest_atomic_spin_moment_μB": 1.31}, "structure": {"cell": {"a": 5.536}, "sites": [["Mn", "2a", 0, 0, 0], ["Ga", "8c", 0.25, 0.25, 0.25]], "relaxed_in": "MS2", "starting_structure": "a calculated one from the Materials Project", "before_relaxation": {"space_group": "Im-3m", "cell": {"a": 5.544}, "sites": [["Mn", "2a", 0, 0, 0], ["Ga", "8c", 0.25, 0.25, 0.25]]}}, "notes_on_the_results": {"notes": ["Relaxed MnGa₄: space group Im-3m, 5 atoms in the primitive cell, 16.96 Å³ per atom, 6.54 g/cm³", "Neighbours: Mn has 8 Ga at 2.40 Å [cube]. Ga has 2 Mn at 2.40 Å (180° apart) and 6 Ga at 2.77 Å.", "Formation energy: −0.176 eV per atom, from antiferromagnetic distorted δ-Mn (space group I4/mmm, not its usual form) and α-Ga (space group Cmce).", "Magnetism: antiferromagnetic, with no net moment. Spins are opposed in all of the Mn–Mn pairs at 4.79 Å and in none at 5.54 Å. The spins form alternating (100) layers, 2.8 Å apart. The moments within atomic spheres, whose radii are about 0.4 of each atom's shortest bond and so grow with it, are Mn ±1.31 μB.", "This is the lowest state found from eight collinear starts. On the structure relaxed from parallel spins, rougher runs with fewer k-points give the states these energies in meV per Mn, by the share of Mn–Mn pairs that are opposed: this order (all at 4.79 Å and none at 5.54 Å), −57; parallel (1.0 μB on Mn), 0; half at 4.79 Å and 2/3 at 5.54 Å, +50; half at 4.79 Å and all at 5.54 Å, +127. With the full k-points, and relaxed only where that promised a gain, this state lies 42 meV per Mn below parallel spins. Relaxing this order promised next to no gain, so its structure is the one to which the parallel start relaxed. The list leaves out the state without moments, which lies at +203.", "Band gap (MS2): none, so it is a metal. The density of states at the Fermi level, averaged over about 0.1 eV, is 0.23 per eV per atom."]}, "run_times": {"this_calculation": ["VASP, MS2 single point, 12 runs: from 1.7 min (5 atoms, 7×7×7 k-mesh, light settings) to 20 min (20 atoms, 4×4×4 k-mesh, spin-polarised, light settings) on 4 vCPUs (AMD EPYC), summing to 91 min.", "VASP, MS2 single point, 2 runs (10 atoms, 7×7×7 k-mesh, spin-polarised): 6.3 to 30 min each on 16 vCPUs (AMD EPYC).", "The learned potential PET-OMat, finite-difference Hessian to precondition DFT's relaxation (5 atoms): 8 s on 4 vCPUs (AMD EPYC).", "VASP, MS2 relaxation (5 atoms, 6×6×6 k-mesh, spin-polarised, 3 steps): 4.9 min on 16 vCPUs (AMD EPYC).", "VASP, MS2 single point with band energies (10 atoms, 7×7×7 k-mesh, bands at 48 k-points, spin-polarised): 7.8 min on 16 vCPUs (AMD EPYC).", "Together these used 19 vCPU-hours."]}}